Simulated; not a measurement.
{"formula": "CeRh3", "space_group": "Pm-3m", "property": "relaxed structure and ground state", "method": {"name": "BLYP", "program": "dft", "in_general": "The crystal is relaxed with density functional theory in a plane-wave PAW code, using BLYP, a GGA functional, with spin. DFT starts from a learned potential's guess (PET-MAD or PET-OMat) where that lies near the starting structure, and from the starting structure too where the guess goes far. A few collinear magnetic orders are tried wherever a moment survives, and the relaxation keeps the starting symmetry unless such an order lowers it. All this is at 0 K, for perfectly ordered crystals, without zero-point energy, spin–orbit coupling, a Hubbard U or long-range dispersion forces."}, "notes": ["Ce's 4f electrons are in the valence. Functionals often place such levels poorly, and we haven't tested BLYP on them."], "structure": {"cell": {"a": 4.146}, "sites": [["Ce", "1a", 0, 0, 0], ["Rh", "3c", 0, 0.5, 0.5]], "relaxed_in": "BLYP", "starting_structure": "a measured one from the Crystallography Open Database", "before_relaxation": {"space_group": "Pm-3m", "cell": {"a": 4.023}, "sites": [["Ce", "1a", 0, 0, 0], ["Rh", "3c", 0, 0.5, 0.5]]}}, "values": {"volume_Å3_per_atom": 17.82, "density_g_per_cm3": 10.46, "formation_energy_eV_per_atom": -0.68, "band_gap_eV": 0.0, "magnetic_order": "none"}, "measured": ["Measured at an unlisted temperature: a = 4.023 Å (Harris et al., Journal of the Less-Common Metals 29, 299, 1972; COD 1524497). The relaxed volume is 9.5% larger."], "notes_on_the_results": {"notes": ["Relaxed CeRh₃: space group Pm-3m, 4 atoms in the primitive cell, 17.82 Å³ per atom, 10.46 g/cm³", "Neighbours: Ce has 12 Rh at 2.93 Å [cuboctahedron]. Rh has 4 Ce at 2.93 Å and 8 Rh at 2.93 Å [cuboctahedron].", "Formation energy: −0.680 eV per atom, from fcc Ce (space group Fm-3m) and fcc Rh (space group Fm-3m).", "Magnetism: no moments. No lower state came from starting with parallel or opposed spins.", "Band gap (BLYP): none, so it is a metal. The density of states at the Fermi level, averaged over about 0.1 eV, is 0.99 per eV per atom."]}, "run_times": {"this_calculation": ["BLYP single point, 10 runs: from 4 s (4 atoms, 500 k-points, light settings) to 61 s (8 atoms, 216 k-points, spin-polarised, light settings) on 4 vCPUs (Intel Xeon), summing to 4.0 min.", "BLYP relaxation, 2 runs (4 atoms): 15 s (9×9×9 k-mesh, 6 steps) and 43 s (3,456 k-points, 4 steps) on 4 vCPUs (Intel Xeon).", "BLYP single point with band energies (4 atoms, 686 k-points, bands at 118 k-points): 10 s on 4 vCPUs (Intel Xeon).", "Together these used 21 vCPU-minutes."]}}